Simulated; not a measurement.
{"material": "AlN with Y on 41.7% of the cation sites, stress-free", "wanted": "its permittivity, stiffness and piezoelectric constants", "series": ["AlN with 20 X on cation sites, in a cell of 48 formula units, stress-free: the element X changes", "AlN with n Y on cation sites, in a cell of 48 formula units, stress-free: the number n changes"], "method": "Plane-wave PAW DFT in our DFT code, at 0 K, in a neutral periodic cell of 48 formula units, Al28Y20N48, with a smooth cutoff centred at 570 eV (510 in HSE06). Structures were searched with the learned potential PET-MAD, and relaxed on the forces of r²SCAN+rVV10. The cations are in one fixed quasi-random arrangement. The cell's a and c are relaxed, and it keeps its hexagonal shape. Values in r²SCAN, PBEsol, LDA and HSE06 are each relaxed again in that functional, on its own lattice. Gaps are between the last filled and the first empty level on four k-points that include Γ, after a search for lower electronic states. Optical permittivities and Born charges are by perturbation theory, on k-points that our DFT code refines. The ions' harmonic response, the stiffness and the Berry phases are by finite differences on the k-point (¼, ¼, ¼), and in HSE06 on those four points.", "definitions": "Permittivities are relative and at fixed strain, stiffnesses are at fixed field, and piezoelectric constants are the proper ones. All are those of one domain, with no part from moving walls, hopping defects or a change of phase. Axis 3 is c, from a cation to the anion that it bonds along c, and the tensors are averaged about it. d33f = e33/C33 and e31f = e31 − e33·C13/C33 are a clamped film's, kt² = e33²/(e33² + ε₀·ε33·C33), and the sound speed is the longitudinal one at open circuit. The effective polar frequency is that at which one vibration with all the Born charges' strength would give the ions' part of the permittivity. The shifts are means along axis 3, for a field or a strain along it, and linearity is tested only there. Coordinations are Hoppe's effective ones.", "known_errors": ["Mean errors of r²SCAN+rVV10 against measurements at room temperature, with marks that were set beforehand: undoped wurtzites' stiffness, 5% on 15 values (mark 10%); undoped wurtzites' piezoelectric constants, 17% on 6 values (mark 20%); undoped wurtzites' static permittivity, 8% on 5 values (mark 15%); AlScN's stiffness, 5% on 14 values (mark 10%) and 8% on 6 changes with doping (mark 50%); AlScN's piezoelectric constants e, 10% on 11 values (mark 20%) and 22% on 2 changes with doping (mark 50%); AlScN's piezoelectric constants d, 13% on 7 values (mark 30%); d33 in wurtzite alloys other than AlScN, 57% on 4 values (mark 30%), which misses; their gain in d33, 37% on 6 changes with doping (mark 50%); AlN alloys' coupling, 36% on 7 values (mark 30%) and 65% on 2 changes with doping (mark 50%), which misses; AlN alloys' sound speed, 6% on 5 values (mark 7%) and 20% on 3 changes with doping (mark 50%); AlN alloys' static permittivity, 19% on 8 values (mark 20%); wurtzites' optical permittivity, 12% on 11 values (mark 10%) and 37% on 5 changes with doping (mark 50%), which misses.", "For AlN and its alloys alone, the sizes were off by these amounts: static permittivity −35 to +15% (9 values); constants e −13 to +24% (14 values); constants d −22 to +28% (9 values); coupling −4 to +94% (7 values); stiffness −16 to +14% (19 values); optical permittivity −6 to −3% (3 values).", "Most alloys' measured values are films' or resonators', and laboratories differ by up to about half, so that error may not all be the method's. Strained films, GaN's piezoelectric constants and hosts other than AlN, GaN and ZnO weren't checked against measurements.", "Against denser k-meshes, in three alloys, the semilocal permittivities, stiffnesses and e33 moved by 0.2% at most, and the shears' e by under 2%.", "In 8 polar cells VASP, along our DFT code's patterns of shifts, differed on average by 12.6% in the ions' part of ε33, 1.2% in e33 and 0.3% in C33.", "In 12 nitride alloys, the standard deviation between two or three quasi-random arrangements was 0 to 8% in e33, 1 to 12% in d33f and 0 to 5% in ε33."], "phases": {"wurtzite": {"static_permittivity_33": {"r²SCAN+rVV10": 14.44, "r²SCAN": 14.46, "PBEsol": 15.23, "LDA": 14.92, "HSE06": 14.4}, "static_permittivity_11": {"r²SCAN+rVV10": 11.11, "r²SCAN": 11.23, "PBEsol": 11.53, "LDA": 11.31, "HSE06": 10.98}, "optical_permittivity_33": {"r²SCAN+rVV10": 5.43, "r²SCAN": 5.4, "PBEsol": 5.99, "LDA": 5.93, "HSE06": 5.15}, "optical_permittivity_11": {"r²SCAN+rVV10": 5.37, "r²SCAN": 5.33, "PBEsol": 5.89, "LDA": 5.85, "HSE06": 5.06}, "e33_C_per_m2": {"r²SCAN+rVV10": 2.31, "r²SCAN": 2.24, "PBEsol": 2.42, "LDA": 2.5, "HSE06": 2.35}, "e31_C_per_m2": {"r²SCAN+rVV10": -0.79, "r²SCAN": -0.75, "PBEsol": -0.79, "LDA": -0.83, "HSE06": -0.77}, "e15_C_per_m2": {"r²SCAN+rVV10": -0.41, "r²SCAN": -0.39, "PBEsol": -0.4, "LDA": -0.42, "HSE06": -0.37}, "d33_pm_per_V": {"r²SCAN+rVV10": 25.9, "r²SCAN": 24.6, "PBEsol": 31.1, "LDA": 31.6, "HSE06": 27.0}, "d31_pm_per_V": {"r²SCAN+rVV10": -11.2, "r²SCAN": -10.7, "PBEsol": -13.1, "LDA": -13.3, "HSE06": -11.6}, "d15_pm_per_V": {"r²SCAN+rVV10": -5.9, "r²SCAN": -5.5, "PBEsol": -5.9, "LDA": -6.1, "HSE06": -5.1}, "d33f_pm_per_V": {"r²SCAN+rVV10": 11.87, "r²SCAN": 11.48, "PBEsol": 13.52, "LDA": 13.38, "HSE06": 12.26}, "e31f_C_per_m2": {"r²SCAN+rVV10": -2.23, "r²SCAN": -2.13, "PBEsol": -2.41, "LDA": -2.53, "HSE06": -2.26}, "thickness_coupling_kt2_percent": {"r²SCAN+rVV10": 17.7, "r²SCAN": 16.7, "PBEsol": 19.5, "LDA": 20.2, "HSE06": 18.4}, "C33_GPa": {"r²SCAN+rVV10": 195, "r²SCAN": 195, "PBEsol": 179, "LDA": 187, "HSE06": 192}, "C11_GPa": {"r²SCAN+rVV10": 228, "r²SCAN": 226, "PBEsol": 222, "LDA": 232, "HSE06": 228}, "C12_GPa": {"r²SCAN+rVV10": 124, "r²SCAN": 119, "PBEsol": 123, "LDA": 131, "HSE06": 120}, "C13_GPa": {"r²SCAN+rVV10": 122, "r²SCAN": 119, "PBEsol": 120, "LDA": 127, "HSE06": 121}, "C44_GPa": {"r²SCAN+rVV10": 70, "r²SCAN": 70, "PBEsol": 68, "LDA": 70, "HSE06": 74}, "sound_speed_along_c_km_per_s": {"r²SCAN+rVV10": 7.49, "r²SCAN": 7.47, "PBEsol": 7.24, "LDA": 7.34, "HSE06": 7.46}, "gap_eV": {"r²SCAN+rVV10": 2.89, "r²SCAN": 2.92, "PBEsol": 2.43, "LDA": 2.51, "HSE06": 3.63}, "lattice_constants_A": {"r²SCAN+rVV10": [3.415, 5.204], "r²SCAN": [3.419, 5.22], "PBEsol": [3.417, 5.181], "LDA": [3.391, 5.136], "HSE06": [3.418, 5.194]}, "what_explains_them_in_r²SCAN+rVV10": {"c_over_a": 1.524, "mean_u": 0.3967, "least_and_most_buckling_of_a_column_A": [0.22, 0.77], "volume_per_cation_site_A3": 26.28, "density_g_per_cm3": 4.221, "by_element": {"Al": {"coordination": 3.9, "bond_A": 1.929, "bader_charge_e": 2.48, "born_charge_11_33_e": [2.64, 2.74], "shift_against_N_pm_per_MV_per_cm": 0.32, "shift_against_N_pm_per_percent_of_strain": 0.94}, "Y": {"coordination": 4.0, "bond_A": 2.234, "bader_charge_e": 1.96, "born_charge_11_33_e": [3.17, 3.32], "shift_against_N_pm_per_MV_per_cm": 0.57, "shift_against_N_pm_per_percent_of_strain": 2.3}, "N": {"coordination": 3.4, "bond_A": 1.995, "bader_charge_e": -2.26, "born_charge_11_33_e": [-2.86, -2.98]}}, "largest_shear_stress_that_the_held_shape_leaves_GPa": 1.2, "effective_polar_frequency_11_33_per_cm": [506, 421], "ions'_part_of_the_permittivity_33": {"linear": 9.01, "between fields of ±1 MV/cm": 8.99}, "with_the_ions_clamped": {"e33_C_per_m2": -0.51, "C33_GPa": 328}, "ions'_part_of_e33_C_per_m2": {"linear": 2.82, "between strains of ±0.5%": 2.83}}}}, "changes": {"from": "AlN, stress-free", "the wurtzite phase's static permittivity along c": {"r²SCAN+rVV10": 5.29, "r²SCAN": 5.29, "PBEsol": 5.44, "LDA": 5.39, "HSE06": 5.25, "methods_agree_on_the_sign": "yes"}, "the wurtzite phase's e33, in C/m²": {"r²SCAN+rVV10": 0.8, "r²SCAN": 0.78, "PBEsol": 0.83, "LDA": 0.86, "HSE06": 0.82, "methods_agree_on_the_sign": "yes"}, "the wurtzite phase's d33 with its plane clamped, in pm/V": {"r²SCAN+rVV10": 7.95, "r²SCAN": 7.67, "PBEsol": 9.04, "LDA": 8.95, "HSE06": 8.24, "methods_agree_on_the_sign": "yes"}, "the wurtzite phase's thickness coupling kt², in %": {"r²SCAN+rVV10": 10.9, "r²SCAN": 10.3, "PBEsol": 11.9, "LDA": 12.3, "HSE06": 11.3, "methods_agree_on_the_sign": "yes"}, "the wurtzite phase's C33, in GPa": {"r²SCAN+rVV10": -189, "r²SCAN": -189, "PBEsol": -175, "LDA": -184, "HSE06": -189, "methods_agree_on_the_sign": "yes"}}, "r²SCAN+rVV10_structure_of_the_wurtzite_phase": {"cell_A": [[10.245, 0.0, 0.0], [0.0, 11.83, 0.0], [0.0, 0.0, 10.407]], "fractional_positions": {"Al": "0.0004 0.0076 0.9864; 0.1659 0.2377 0.9923; 0.9903 0.0124 0.5088; 0.1410 0.2562 0.5119; 0.9926 0.1694 0.7531; 0.1524 0.4084 0.7542; 0.9911 0.6699 0.2688; 0.1491 0.9221 0.2590; 0.9863 0.4930 0.5206; 0.9892 0.6701 0.7442; 0.1557 0.9211 0.7501; 0.3349 0.1752 0.2642; 0.5061 0.4075 0.2687; 0.5187 0.2491 0.5050; 0.5029 0.7521 0.0000; 0.5231 0.9229 0.2557; 0.5099 0.9078 0.7521; 0.8347 0.2507 0.9852; 0.6837 0.0021 0.5124; 0.8362 0.2506 0.5221; 0.6791 0.1637 0.7434; 0.8301 0.4147 0.7482; 0.6595 0.4922 0.9958; 0.8432 0.9080 0.2600; 0.6869 0.4986 0.5131; 0.8328 0.7401 0.5098; 0.6756 0.6656 0.7578; 0.8454 0.9190 0.7384", "Y": "0.0060 0.1521 0.2435; 0.1568 0.4074 0.2431; 0.9874 0.4945 0.9777; 0.1417 0.7671 0.0099; 0.1430 0.7650 0.4909; 0.3362 0.9965 0.0063; 0.5051 0.2527 0.0016; 0.3387 0.0062 0.4747; 0.3257 0.1600 0.7283; 0.5112 0.4169 0.7298; 0.3331 0.4964 0.9980; 0.3352 0.6776 0.2456; 0.3249 0.4876 0.4909; 0.5237 0.7569 0.5023; 0.3257 0.6806 0.7488; 0.6831 0.9984 0.9817; 0.6750 0.1598 0.2599; 0.8308 0.4176 0.2576; 0.8286 0.7579 0.9910; 0.6711 0.6611 0.2370", "N": "0.9982 0.9759 0.1713; 0.1875 0.2296 0.1764; 0.9871 0.1705 0.4614; 0.1278 0.4072 0.4550; 0.0009 0.0093 0.6900; 0.1366 0.2570 0.6922; 0.9987 0.1678 0.9421; 0.1617 0.3901 0.9407; 0.9959 0.5277 0.1905; 0.1439 0.7635 0.2388; 0.9760 0.6476 0.4546; 0.1362 0.9493 0.4318; 0.9943 0.4990 0.7097; 0.1347 0.7653 0.7080; 0.9926 0.6678 0.9205; 0.1518 0.9385 0.9287; 0.3432 0.0047 0.2334; 0.4893 0.2519 0.2221; 0.3270 0.1997 0.4575; 0.5340 0.4083 0.4602; 0.3364 0.9653 0.6975; 0.5224 0.2327 0.6865; 0.3233 0.1705 0.9373; 0.5106 0.4240 0.9361; 0.3498 0.4877 0.2349; 0.5085 0.7769 0.1870; 0.3331 0.6756 0.4675; 0.5381 0.9350 0.4348; 0.3067 0.4917 0.7125; 0.5284 0.7513 0.7106; 0.3360 0.6847 0.9776; 0.5092 0.8984 0.9312; 0.6873 0.9807 0.1983; 0.8409 0.2507 0.1679; 0.6822 0.1645 0.4726; 0.8341 0.4077 0.4758; 0.6764 0.9967 0.6998; 0.8352 0.2504 0.7038; 0.6852 0.1745 0.9269; 0.8053 0.4054 0.9321; 0.6443 0.4797 0.1794; 0.8532 0.7572 0.2070; 0.6913 0.6490 0.4493; 0.8407 0.9153 0.4534; 0.6939 0.5151 0.6934; 0.8309 0.7528 0.6972; 0.6497 0.6524 0.9500; 0.8636 0.9269 0.9152"}}, "run_times": ["one phase's search with PET-MAD, and its r²SCAN+rVV10 relaxations in our DFT code (96 atoms): 197 s on 4 vCPUs (AMD EPYC).", "one phase's search with PET-MAD, and its r²SCAN+rVV10 relaxations in our DFT code (96 atoms): 269 s on 8 vCPUs (AMD EPYC).", "r²SCAN+rVV10 relaxations and responses to fields and strains, for 1 phase, in our DFT code (96 atoms): 1,584 s on 8 vCPUs (AMD EPYC).", "the phases relaxed again in r²SCAN, in our DFT code, with steps from PET-MAD (96 atoms): 48 s on 4 vCPUs (AMD EPYC).", "r²SCAN relaxations and responses to fields and strains, for 1 phase, in our DFT code (96 atoms): 757 s on 8 vCPUs (AMD EPYC).", "the phases relaxed again in PBEsol, in our DFT code, with steps from PET-MAD (96 atoms): 62 s on 4 vCPUs (AMD EPYC).", "PBEsol relaxations and responses to fields and strains, for 1 phase, in our DFT code (96 atoms): 541 s on 8 vCPUs (AMD EPYC).", "the phases relaxed again in LDA, in our DFT code, with steps from PET-MAD (96 atoms): 43 s on 4 vCPUs (AMD EPYC).", "LDA relaxations and responses to fields and strains, for 1 phase, in our DFT code (96 atoms): 566 s on 8 vCPUs (AMD EPYC).", "HSE06 relaxations and responses to fields and strains, for 1 phase, in our DFT code (96 atoms): 162 s on one H200."]}